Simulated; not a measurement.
{"material": "amorphous Ge₄₄As₂₆Se₂₀Te₁₀", "nominal_atomic_percent": {"As": 26.0, "Ge": 44.0, "Se": 20.0, "Te": 10.0}, "how_its_cells_were_made": "A learned potential (a NEP) cooled 6 melts of about 100 atoms (starting temperature 1200 K) at 0.7 K/ps, under 0.3 GPa, and another, PET-MAD, annealed them. VASP, in r²SCAN+rVV10 without spin, then relaxed each glass's atoms and volume at 0 K. The melts were cooled under a load, which was chosen to bring six trial glasses near their measured densities. So fast a quench leaves more disorder than a real glass has, and the composition may really crystallise or unmix.", "cell": "Number 6 of 6. One cell's values scatter about the glass's.", "atoms_in_the_cell": {"As": 26, "Ge": 44, "Se": 20, "Te": 10}, "structure": {"method": "A learned potential's quench, last relaxed in r²SCAN+rVV10 by our DFT code.", "cubic_cell_side_angstrom": 13.728, "positions_angstrom": {"As": [[5.7, 12.04, 7.38], [13.01, 2.81, 6.62], [5.83, 0.77, 7.71], [7.59, 5.8, 11.15], [11.49, 4.44, 9.9], [12.97, 9.31, 0.89], [5.11, 4.46, 7.95], [3.69, 10.48, 10.84], [6.66, 9.66, 9.72], [4.65, 0.94, 1.87], [13.61, 10.77, 11.64], [10.1, 5.7, 11.56], [5.17, 4.11, 4.32], [11.09, 3.4, 5.16], [13.56, 6.97, 11.09], [10.25, 3.69, 13.02], [8.41, 0.77, 13.17], [12.29, 3.07, 11.82], [7.72, 12.2, 13.19], [2.59, 12.31, 4.56], [9.71, 1.1, 7.84], [13.5, 0.77, 5.37], [2.49, 5.66, 5.19], [6.01, 4.14, 0.12], [0.92, 2.71, 2.95], [8.08, 11.67, 6.67]], "Ge": [[1.28, 3.51, 5.3], [7.06, 5.76, 8.69], [7.17, 2.55, 4.94], [4.0, 3.38, 9.9], [5.01, 12.33, 5.01], [9.58, 3.24, 8.98], [3.28, 8.88, 12.99], [1.49, 6.63, 9.21], [11.38, 8.98, 5.58], [9.63, 1.27, 5.3], [6.02, 1.55, 13.35], [12.07, 2.9, 2.96], [1.28, 8.64, 2.39], [2.28, 0.4, 2.77], [11.48, 13.06, 5.5], [4.25, 4.53, 12.13], [3.33, 6.14, 7.54], [7.6, 8.24, 11.56], [0.15, 4.93, 12.36], [1.89, 12.04, 11.13], [7.49, 9.46, 5.75], [9.95, 11.2, 13.4], [2.38, 9.16, 9.13], [5.7, 6.53, 1.14], [4.03, 0.91, 9.45], [1.05, 12.61, 1.05], [12.53, 11.62, 0.0], [0.56, 7.12, 5.51], [8.79, 10.41, 8.72], [10.7, 8.35, 0.92], [1.73, 13.17, 8.88], [2.26, 4.63, 1.83], [1.89, 0.08, 6.37], [12.45, 9.75, 9.6], [11.63, 13.25, 8.04], [7.19, 8.05, 7.86], [6.97, 12.31, 10.8], [6.18, 0.47, 3.8], [7.71, 0.55, 9.29], [0.72, 8.68, 12.66], [11.34, 4.66, 1.27], [4.49, 3.42, 2.03], [9.05, 0.95, 1.8], [4.04, 8.15, 4.78]], "Se": [[2.52, 10.63, 1.32], [9.16, 8.41, 4.5], [1.95, 0.0, 12.81], [1.67, 9.23, 4.85], [9.49, 10.18, 1.8], [9.65, 8.25, 8.25], [12.39, 7.09, 4.14], [3.32, 7.08, 1.31], [5.74, 10.1, 4.11], [7.7, 2.75, 10.37], [2.15, 3.74, 13.2], [3.12, 2.18, 6.13], [4.22, 8.44, 7.39], [5.1, 13.71, 11.58], [9.76, 6.39, 1.84], [13.33, 6.95, 7.66], [8.88, 4.88, 7.38], [13.28, 5.92, 0.74], [11.46, 0.8, 1.9], [8.04, 12.88, 3.02]], "Te": [[4.1, 6.91, 11.15], [8.33, 3.29, 2.62], [0.53, 10.79, 7.84], [1.45, 3.85, 9.48], [6.54, 6.3, 3.67], [10.6, 11.81, 10.04], [13.31, 0.81, 9.6], [10.22, 8.85, 12.05], [12.42, 11.16, 4.05], [6.43, 8.88, 0.09]]}}, "density": {"method": "The volume that VASP's r²SCAN+rVV10 gave after the learned potential's quench.", "known_error": "It was about 4% under the measured density in 32 chalcogenide glasses and films.", "g_per_cm3": 5.13}, "thermal_conductivity": {"method": "Calculated by the harmonic theory of Allen and Feldman, in r²SCAN+rVV10 without spin, by our plane-wave PAW DFT code. That relaxed the cell's atoms again at its volume, to 0.003 eV/Å, and found its force constants by perturbation theory, at 300 eV and Γ. They were interpolated to 4×4×4 wavevectors. The long-ranged forces of the Born charges are left out in this cell, where the filled and empty levels at that k-point, which may be a defect's, lie within 0.5 eV, and the levels there are smeared by 0.05 eV. A mode's diffusivity sums its couplings to the others by the heat flux, and we gave that sum's delta function a Gaussian's standard deviation of 0.44 meV, which is four spacings of the lower half of the modes. The modes have Bose–Einstein statistics, and the structure is frozen at every temperature. Anharmonicity, the long free paths of sound waves, any electrons' heat and a film's interfaces are left out.", "known_error": "It usually reads low, and it failed its check on changes. For about 35 chalcogenide glasses and films at room temperature, it gave a median of about 0.75 of the measured value, and 0.6 to 1.15 for eight in ten. Most bulk selenides read about 0.7, as did Ge₂Sb₂Te₅, the best-measured film, while one laboratory's films and two Te-rich glasses mostly read high. It followed the changes among bulk Ge–Ga–Se glasses, but among like tellurides it did worse than assuming none. Other temperatures are unchecked, and many such glasses soften or crystallise below 600 K.", "at_300_k_w_per_m_k": 0.214, "along_x_y_and_z_at_300_k_w_per_m_k": [0.219, 0.219, 0.202], "by_temperature_w_per_m_k": {"100 K": 0.19, "150 K": 0.204, "200 K": 0.209, "250 K": 0.212, "300 K": 0.214, "400 K": 0.215, "500 K": 0.216, "600 K": 0.216}}, "run_times": ["r²SCAN+rVV10 relaxation, perturbation theory and Allen–Feldman sums in our DFT code (100 atoms): 888 s on 16 vCPUs (AMD EPYC)."]}